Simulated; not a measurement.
{"formula": "HfNb3Sn2C2", "space_group": "P3m1", "property": "orbital make-up of the electronic states", "method": {"name": "r²SCAN, with Löwdin's projections of the states", "program": "our DFT code", "known_error": "In our tests on 61 crystals, our DFT code and VASP agreed within 0.05 eV on a centre and 1 point on a share nine times in ten, but another choice of orbitals often changes a share by 10 to 60% of itself, and typically moves a centre by 0.1 eV, or by 0.3 for an early metal's d and 0.7 for a metal's p."}, "notes": ["Our DFT code projects the states on free atoms' orbitals, made orthogonal by Löwdin's method, and our own script averages over energy, so counts and shares are approximate.", "A shell's centre is the mean energy of the middle 80% of its filled states, over all its element's atoms, and its marks are the means around their 10% and 90% points. Its count includes its share of the bonds, so a formally empty shell has one too.", "Energies are from the Fermi level, and states are counted down to −17 eV. A shell may have gaps between its marks, so its centre is a mean and needn't be a level. Weight in a distant band can pull a mark far out, and the centre too.", "Densities of states are of both spins, and are converged to about 5%, except beside narrow peaks and in dips. Those at the Fermi level are averaged over about 0.1 eV, so beside a steep edge they take in its tail.", "The rest of the states lies in shells that aren't named, such as most elements' outer s, or in no orbital, as between the atoms. Most metals' empty p shells aren't projected on, so their neighbours' counts and shares take in part of that weight.", "These states are calculated without spin–orbit coupling, which would split Hf 5d and Sn 5p.", "The remaining notes are on the crystal's structure and ground state.", "r²SCAN puts grey tin, the reference for Sn, about 0.1 eV per atom too far below white tin, the metal (against the real difference in Mehl et al., arXiv:2010.07168). So a metal's formation energy can be about 0.1 eV too high for each Sn atom, as our fit to measured intermetallics also finds, with a wide scatter. That changes its energy above the hull only where elemental Sn is a competing phase."], "values": {"filled_shells": {"Hf 5d": {"electrons_per_atom": 3.0, "centre_eV": -3.42, "lower_mark_eV": null, "upper_mark_eV": -0.6}, "Nb 4d": {"electrons_per_atom": 4.2, "centre_eV": -3.21, "lower_mark_eV": null, "upper_mark_eV": -0.5}, "Sn 5s": {"electrons_per_atom": 1.4, "centre_eV": -8.0, "lower_mark_eV": -10.5, "upper_mark_eV": -3.8}, "Sn 5p": {"electrons_per_atom": 2.7, "centre_eV": -3.63, "lower_mark_eV": null, "upper_mark_eV": -1.4}, "C 2p": {"electrons_per_atom": 3.2, "centre_eV": -4.51, "lower_mark_eV": -5.9, "upper_mark_eV": -3.1}}, "states_at_the_fermi_level_per_eV_per_atom": 0.51, "mean_states_per_eV_per_atom_in_ranges_from_the_fermi_level": {"−1.5 to 0 eV": 0.38, "−0.3 to 0 eV": 0.45, "0 to 0.3 eV": 0.48, "0 to 1.5 eV": 0.55}, "shares_at_the_fermi_level_percent": {"Nb 4d": 66, "Hf 5d": 13, "Sn 5p": 11, "C 2p": 5, "Sn 5s": 2, "the rest": 3}, "states_at_the_fermi_level_per_eV_per_atom_of_its_element": {"Hf 5d": 0.54, "Nb 4d": 0.89, "Sn 5s": 0.043, "Sn 5p": 0.22, "C 2p": 0.096}}, "structure": {"cell": {"a": 3.265, "c": 14.03}, "sites": [["Hf", "1a", 0, 0, 0], ["Nb", "1a", 0, 0, 0.3359], ["Nb", "1b", "1/3", "2/3", 0.4982], ["Nb", "1b", "1/3", "2/3", 0.827], ["Sn", "1a", 0, 0, 0.6629], ["Sn", "1b", "1/3", "2/3", 0.1718], ["C", "1c", "2/3", "1/3", 0.417], ["C", "1c", "2/3", "1/3", 0.9123]], "relaxed_in": "r²SCAN", "starting_structure": "a calculated one from the Open Quantum Materials Database"}, "ground_state": {"method": "r²SCAN", "program": "our DFT code", "energy_above_hull_meV_per_atom": 9, "magnetic_order": "none"}, "notes_on_the_results": {"notes": ["Part of Hf 5d lies far down, among the s bands, which pull its lower mark down to −8.9 eV, so that isn't given as a value.", "Part of Nb 4d lies far down, among the s bands, which pull its lower mark down to −7.8 eV, so that isn't given as a value.", "Part of Sn 5p lies far down, among the s bands, which pull its lower mark down to −7.9 eV, so that isn't given as a value.", "Within 1.5 eV of the Fermi level the density of states, per eV and atom and averaged over about 0.1 eV, is highest (0.72) at +0.95 eV. Within 1.5 eV of the Fermi level it is lowest (0.25) at −1.35 eV."]}, "run_times": {"this_property": ["Our DFT code, r²SCAN single point with density of states (8 atoms, 507 k-points, 2,645-point k-mesh for the density of states): 27 s on 16 vCPUs (AMD EPYC)."]}}